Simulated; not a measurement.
{"material": "amorphous C₃₅Si₃₄N₃₁ at 2.934 g/cm³", "family": "covalent amorphous films", "design": {"base": "C", "second": "Si", "second_percent": 34, "third": "N", "third_percent": 31, "fourth": null, "fourth_percent": 0, "packing": 98}, "nominal_atomic_percent": {"C": 35.0, "N": 31.0, "Si": 34.0}, "method": "Learned potentials (NEPs) cooled 6 melts of about 101 atoms (starting temperature 4400 to 4700 K) at 9.6 to 41 K/ps, at the design's density. Of several coolings of each, the amorphous one of lowest energy was annealed by the learned potential PET-MAD. The amorphous ones were 5 from NEP89. r²SCAN+rVV10 then relaxed each glass's atoms at 0 K. Springs hindered gas molecules from forming while it was hot, and where there is Si they also hinder any O from bonding to C or H. The density is an input. So fast a quench leaves far more dangling bonds than a real film has, and the composition may really crystallise or unmix. VASP then calculated the cells in r²SCAN+rVV10 at one k-point, without spin. A cell counts as relaxed if no force is over 0.15 eV/Å. A learned potential proposes how the ions follow a strain or a field, and directions in which it slides are pinned. That can leave one cell's modulus a fifth too high. The moduli are Voigt's averages, an upper bound. Neighbours are counted within 0.4 Å of the sum of their covalent radii but not across four-membered rings, and their means are over the atoms other than hydrogen. The mean bond length averages each kind of bond's median, and leaves out bonds to hydrogen. The formation energy is from the elements' crystals and molecules, whose runs had their own cutoff and k-meshes, with no correction. The electrons' responses are plain r²SCAN's. The spectrum is of independent electrons on a finer mesh, with the empty bands raised by HSE06's shift. The index is at 633 nm, from ε∞ in a finite field, with that spectrum's dispersion. A defect's absorption can pull a cell's index below √ε∞.", "check_against_measurements": {"summary": "Against measurements on deposited films, at their measured densities, this method's mean error, and its root-mean-square error in a change, were: Young's modulus 15% high and 31% (9 cases, and 4 with no value); index 31% high and 76% (10 cases, and 7 with no value); dielectric constant κ 4% low and 23% (13 cases, and 1 with no value). Over amorphous materials of all sorts, they were 1% high and 2% for 50 bond lengths, and 1% high and 13% for 53 coordination numbers. The index did no better than predicting no change. No formation energy or thermal conductivity was compared.", "properties": {"Young's modulus": {"bar": "missed, with an error in a change of 31%, against a bar of 22% and 143% for predicting no change", "least_change_taken_as_resolved": "37%"}, "dielectric constant κ": {"bar": "missed, with an error in a change of 23%, against a bar of 15% and 40% for predicting no change", "least_change_taken_as_resolved": "27%"}, "mean bond length": {"bar": "missed, with an error in a change of 2.7% among films, against a bar of 2% and 22% for predicting no change", "least_change_taken_as_resolved": "4%"}, "mean coordination number": {"bar": "missed, with an error in a change of 13% (15% among films), against a bar of 10% and 69% for predicting no change", "least_change_taken_as_resolved": "17%"}}, "failed": {"refractive index": "an error in a change of 76%, against a bar of 3.5% and 18% for predicting no change"}}, "caution": "Some of these results are doubtful; see the notes after them.", "density_g_per_cm3": {"mean": 2.934, "standard_error": 0.0, "cells": 5}, "youngs_modulus_gpa": {"mean": 273.495, "standard_error": 6.287, "cells": 5}, "mean_coordination": {"mean": 3.479, "standard_error": 0.014, "cells": 5}, "mean_bond_length_angstrom": {"mean": 1.72, "standard_error": 0.003, "cells": 5}, "formation_energy_ev_per_atom": {"mean": -0.334, "standard_error": 0.014, "cells": 5}, "pressure_gpa": {"mean": 0.214, "standard_error": 0.939, "cells": 5}, "reuss_lower_bound_on_youngs_modulus_gpa": 263.869, "neighbours": {"C": {"C": {"number": 2.102, "median_distance_angstrom": 1.46}, "N": {"number": 0.051, "median_distance_angstrom": 1.426}, "Si": {"number": 1.176, "median_distance_angstrom": 1.879}}, "N": {"C": {"number": 0.058, "median_distance_angstrom": 1.426}, "Si": {"number": 3.0, "median_distance_angstrom": 1.749}}, "Si": {"C": {"number": 1.211, "median_distance_angstrom": 1.879}, "N": {"number": 2.737, "median_distance_angstrom": 1.749}, "Si": {"number": 0.07, "median_distance_angstrom": 2.375}}}, "notes_on_the_results": {"remarks": ["1 of the 6 melts ended with crystallites or stacked layers, and is left out.", "Cell 1 gave no response to a field. Its ε∞ was very uneven or far too large, as a level in the gap can make it, and is left out.", "Cell 2 gave no response to a field. Its ε∞ was very uneven or far too large, as a level in the gap can make it, and is left out.", "Cell 4's response to a field is kept, but is doubtful. Its gap in r²SCAN is under 0.25 eV on the spectrum's finer mesh, and defect levels often inflate such a cell's ε∞, which here is 6.9.", "HSE06's highest filled and lowest empty levels at Γ, which may be a defect's, lie 1.75, 0.50, 0.68 eV apart in the cells. It puts the six levels on each side of the gap 0.67 eV further apart, on average, than r²SCAN does."]}, "run_times": ["melt and quenches on learned NEPs in LAMMPS, and an anneal on PET-MAD-S 1.6, 6 runs (97 to 103 atoms): 3,678 to 5,782 s each on 4 vCPUs (AMD EPYC).", "r²SCAN+rVV10 relaxation in VASP, 5 runs (97 to 103 atoms): 278 to 6,957 s each on 16 vCPUs (AMD EPYC, Intel Xeon).", "r²SCAN response to a field in VASP, 3 runs (97 to 103 atoms): 747 to 3,197 s each on 16 vCPUs (AMD EPYC, Intel Xeon).", "r²SCAN+rVV10 force constants in VASP, 3 runs (97 to 103 atoms): 873 to 1,123 s each on 16 vCPUs (AMD EPYC).", "r²SCAN+rVV10 elastic constants in VASP, 5 runs (97 to 103 atoms): 711 to 1,018 s each on 16 vCPUs (AMD EPYC, Intel Xeon).", "HSE06 levels in VASP, 3 runs (97 to 103 atoms): 72 to 930 s each on 16 vCPUs (AMD EPYC, Intel Xeon).", "r²SCAN optical spectrum in VASP, 3 runs (97 to 103 atoms): 380 to 547 s each on 16 vCPUs (AMD EPYC, Intel Xeon)."]}